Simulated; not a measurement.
{"formula": "TaCl5", "space_group": "C2/m", "property": "relaxed structure and ground state", "method": {"name": "BEEF-vdW", "program": "VASP 6.6.1", "in_general": "The crystal is relaxed with density functional theory in VASP, a plane-wave PAW code, using BEEF-vdW, a nonlocal van der Waals functional that was trained on molecules, solids and surfaces, with spin. DFT starts from a learned potential's guess (PET-MAD or PET-OMat) where that lies near the starting structure, and from the starting structure too where the guess goes far. A few collinear magnetic orders are tried wherever a moment survives, and the relaxation keeps the starting symmetry unless such an order lowers it. All this is at 0 K, for perfectly ordered crystals, without zero-point energy, spin–orbit coupling or a Hubbard U. VASP gives the energies, forces and stresses, and our own optimiser moves the atoms and the cell, with the stress corrected for the finite cutoff."}, "structure": {"cell": {"a": 19.166, "b": 18.463, "c": 6.17, "beta": 90.86}, "sites": [["Ta", "4g", 0, 0.1088, 0], ["Ta", "8j", 0.1666, 0.3911, 0.468], ["Cl", "4i", 0.0499, 0, 0.2154], ["Cl", "4i", 0.2835, 0, 0.7424], ["Cl", "4i", 0.3833, 0, 0.3219], ["Cl", "8j", 0.0542, 0.1872, 0.2327], ["Cl", "8j", 0.0689, 0.4027, 0.2423], ["Cl", "8j", 0.0978, 0.0971, 0.7838], ["Cl", "8j", 0.1125, 0.313, 0.697], ["Cl", "8j", 0.2208, 0.3129, 0.2393], ["Cl", "8j", 0.2355, 0.0972, 0.3067]], "relaxed_in": "BEEF-vdW", "starting_structure": "a measured one from the Crystallography Open Database", "before_relaxation": {"space_group": "C2/m", "cell": {"a": 18.278, "b": 17.766, "c": 5.85, "beta": 90.62}, "sites": [["Ta", "4g", 0, 0.1106, 0], ["Ta", "8j", 0.1667, 0.3893, 0.4772], ["Cl", "4i", 0.052, 0, 0.225], ["Cl", "4i", 0.2806, 0, 0.7446], ["Cl", "4i", 0.3858, 0, 0.3014], ["Cl", "8j", 0.056, 0.1915, 0.2408], ["Cl", "8j", 0.0651, 0.4019, 0.244], ["Cl", "8j", 0.1021, 0.0974, 0.7735], ["Cl", "8j", 0.1109, 0.3089, 0.7155], ["Cl", "8j", 0.2226, 0.3087, 0.2389], ["Cl", "8j", 0.2316, 0.0976, 0.2893]]}}, "values": {"volume_Å3_per_atom": 30.32, "density_g_per_cm3": 3.27, "formation_energy_eV_per_atom": -1.5, "band_gap_eV": 2.77, "least_direct_gap_eV": 2.77, "magnetic_order": "none"}, "measured": ["Measured at 193 K: a = 18.278 Å, b = 17.766 Å, c = 5.850 Å and β = 90.62° (Rabe and Müller, Zeitschrift für Kristallographie - New Crystal Structures 215, 1, 2000; COD 8101222). The relaxed volume is 14.9% larger. In the measured cell, the relaxed fractional coordinates put every atom within 0.14 Å of its measured place."], "notes_on_the_results": {"notes": ["Relaxed TaCl₅: space group C2/m, 36 atoms in the primitive cell, 30.32 Å³ per atom, 3.27 g/cm³", "Neighbours: Ta1 and Ta2 have 6 Cl at 2.28 to 2.58 Å [TaCl₆ octahedron, uneven bonds, angles 78 to 101°]. Cl1, Cl2 and Cl3 have 2 Ta at 2.58 Å (102° apart). Cl4, Cl5, Cl6, Cl7, Cl8 and Cl9 have 1 Ta at 2.28 to 2.33 Å.", "The strongest bonds, judged by their lengths, form separate Ta₂Cl₁₀ groups, and the shortest contact between those is Cl–Cl at 3.84 Å.", "Formation energy: −1.500 eV per atom, from bcc Ta (space group Im-3m) and Cl₂ molecules.", "Magnetism: no moments survive from a start with parallel spins.", "Band gap (BEEF-vdW): 2.77 eV, direct, at Γ. The conduction bands are as low at a point near k = (0.5, 0, 0.17), to within 0.01 eV. Here k is in the reciprocal axes of the conventional cell."]}, "run_times": {"this_calculation": ["The learned potential PET-MAD, first guess at the structure, which DFT may not use (36 atoms): 17 s on 4 vCPUs (AMD EPYC).", "VASP, BEEF-vdW single point (36 atoms, 4 k-points, spin-polarised, light settings): 2.1 min on 32 vCPUs (Intel Xeon).", "The learned potential PET-OMat, finite-difference Hessian to precondition DFT's relaxation, 2 runs (36 atoms): 13 s each on 4 vCPUs (AMD EPYC).", "VASP, BEEF-vdW relaxation, 2 runs (36 atoms): 12 min (4 k-points, 6 steps) and 19 min (24 k-points, 3 steps) on 32 vCPUs (AMD EPYC).", "VASP, BEEF-vdW single point with band energies (36 atoms, 8 k-points, bands at 46 k-points): 23 min on 32 vCPUs (AMD EPYC).", "Together these used 30 vCPU-hours."]}}